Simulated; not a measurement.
{"formula": "EuB4O7", "space_group": "Pmn2_1", "property": "magnetic ground state among collinear orders", "method": {"name": "r²SCAN", "program": "dft", "known_error": "On compounds whose moments are Eu's in our tests, it told rightly whether a magnet has a net moment or is an antiferromagnet in 40 of 65, gave a net moment to 25 of the 51 antiferromagnets, and gave moments to all 6 that have no magnetic order. Its competing phases and elements may have used one too. Put on one zero, their energies agreed within 0.13 meV per atom in nine of ten, but about one magnetic run in fifty ended in another state."}, "notes": ["The moments are spins alone, and a site's is that within a sphere whose radius is about 0.4 of its atom's shortest bond.", "r²SCAN can make the volume of a compound of divalent Eu 5% too small.", "r²SCAN puts europium's filled 4f states too high, so the real gap may be much wider than r²SCAN's."], "caution": "Some of these results are doubtful; see the notes after them.", "values": {"magnetic_order": "ferromagnetic", "kind_of_order_is_decided_in_this_method": false, "net_moment_μB_per_formula_unit": 7.0, "magnetisation_T": 0.81, "site_moments_μB": {"Eu": 6.8}, "list_of_orders": [{"order": "parallel spins", "energy_meV_per_magnetic_atom": 0}, {"order": "spins opposed in none of the Eu–Eu pairs at 4.24 Å, none at 4.43 Å, half at 6.06 Å and none of the bridged Eu–Eu pairs at 6.13 Å", "energy_meV_per_magnetic_atom": 0.1}, {"order": "spins opposed in none of the Eu–Eu pairs at 4.24 Å, none at 4.43 Å, all at 6.06 Å and none of the bridged Eu–Eu pairs at 6.13 Å", "energy_meV_per_magnetic_atom": 0.2}, {"order": "spins opposed in none of the Eu–Eu pairs at 4.24 Å, all at 4.43 Å, all at 6.06 Å and all of the bridged Eu–Eu pairs at 6.13 Å", "energy_meV_per_magnetic_atom": 0.7}]}, "structure": {"cell": {"a": 10.723, "b": 4.43, "c": 4.237}, "sites": [["Eu", "2a", 0, 0.2101, 0], ["B", "4b", 0.1216, 0.6739, 0.4721], ["B", "4b", 0.2489, 0.822, 0.9969], ["O", "2a", 0, 0.7723, 0.5786], ["O", "4b", 0.1355, 0.7264, 0.1361], ["O", "4b", 0.1415, 0.3572, 0.544], ["O", "4b", 0.2222, 0.8681, 0.64]], "relaxed_in": "r²SCAN", "starting_structure": "a measured one from the Crystallography Open Database"}, "ground_state": {"method": "r²SCAN", "program": "dft", "energy_above_hull_meV_per_atom": 0}, "notes_on_the_results": {"notes": ["By their coarse meshes of k-points, the list's energies can be several meV off.", "The lowest orders that were compared lie within 1 meV per magnetic atom of each other, so in this method the crystal would order only below about 10 K, if at all, unless other pairs of spins couple more strongly.", "Going by its formulas, the lowest mixture of competing phases holds more trivalent Eu than the crystal does. r²SCAN binds that ion too weakly, and so puts the crystal too low against that mixture.", "The magnetic order is undecided, since the lowest states are too close to rank with confidence. One of them has opposed spins and no net moment, and the values are for another. The pairs that O bridges at over 140° are Eu–O–Eu at 6.06 Å (150°) and 6.13 Å (164°).", "This is the lowest state found from eight collinear starts. The list's distances and energies, per Eu, are from rougher runs with fewer k-points, on the structure relaxed from parallel spins. The gap depends on the order: in r²SCAN and on the same k-points, another state, with opposed spins and no net moment, has a gap that is 0.21 eV wider. In the rougher runs, an opposed order at +0.7 meV per Eu has a gap in r²SCAN that is 0.28 eV wider than parallel spins'. The list leaves out further states, from +0.4 up."]}}